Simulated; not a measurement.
{"formula": "K2CdTe2", "space_group": "Ibam", "property": "spin–orbit splittings at the band edges", "method": {"name": "r²SCAN with spin–orbit coupling", "program": "dft", "known_error": "In our tests on 11 semiconductors with no atom heavier than tellurium, r²SCAN's split-off energies were typically 5% under the measured ones (in Carrier and Wei, arXiv:cond-mat/0403409), while its gaps are usually too narrow, and its spin splittings have had only one test against measurement (Sakano et al., arXiv:1205.3005)."}, "notes": ["The bands, and so the gap, were made self-consistent with spin–orbit coupling, with no atom moved.", "The crystal has an inversion, which with time reversal keeps every level twofold, so no band's spins are split.", "Coordinates of k are in the reciprocal axes of the conventional cell.", "The remaining notes are on the crystal's structure and ground state.", "The gap in r²SCAN+rVV10 is typically 20 to 30% too narrow, by our tests.", "With spin–orbit coupling a gap in r²SCAN+rVV10 is usually too narrow, so it needn't be nearer the real one than the gap without."], "values": {"r²SCAN_gap_without_the_coupling_eV": 2.38, "r²SCAN_gap_with_the_coupling_eV": 2.15, "valence_top_at": "Γ", "conduction_bottom_at": "zone-boundary point k = (0, 1, 0)", "valence_spin_splitting_meV": 0, "valence_spin_splitting_coefficient_α_eV_Å": 0, "conduction_spin_splitting_meV": 0, "conduction_spin_splitting_coefficient_α_eV_Å": 0}, "structure": {"cell": {"a": 7.417, "b": 14.177, "c": 7.115}, "sites": [["K", "8j", 0.182, 0.3595, 0], ["Cd", "4a", 0, 0, 0.25], ["Te", "8j", 0.2096, 0.1135, 0]], "relaxed_in": "r²SCAN+rVV10", "starting_structure": "a calculated one, made by putting other elements into a structure from the Materials Project or the Crystallography Open Database and relaxing it with the learned potential PET-OMat"}, "ground_state": {"method": "r²SCAN+rVV10", "program": "dft", "energy_above_hull_meV_per_atom": 0, "magnetic_order": "none"}, "notes_on_the_results": {"notes": ["Without the coupling, the valence edge at Γ has three levels within 79 meV. With it, the second pair of levels there lies 44 meV lower than the first, and the third 641 meV lower. The closest fit to one threefold level has a split-off energy of 616 meV. That doesn't count as a value, since without the coupling another level lies 412 meV lower, and the coupling here may be strong enough to mingle the two.", "Without the coupling, the conduction edge isn't a threefold level that lies clear of the other bands, so it gets no split-off energy."]}, "run_times": {"this_property": ["r²SCAN single point, 2 runs (10 atoms): 11 s (32 k-points) and 21 s (120 k-points) on 4 vCPUs (Intel Xeon).", "r²SCAN single point with band energies, 2 runs (10 atoms, 32 k-points): 9 s (bands at 8 k-points) and 12 s (bands at 30 k-points) on 4 vCPUs (AMD EPYC).", "r²SCAN+SOC single point with band energies (10 atoms, 32 k-points, with a search for the band edges over many further k-points): 13 s on 16 vCPUs (AMD EPYC).", "Together these used 7.0 vCPU-minutes."]}}